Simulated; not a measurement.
{"material": "amorphous SnTiO₄ on 4H-SiC", "family": "amorphous insulators on GaN and silicon carbide", "design": {"channel": "4H-SiC", "host": "Ti", "guest": "Sn", "share": 0.5, "nitrogen": 0}, "what": "one periodic stack of amorphous SnTiO₄ and 4H-SiC(0001), with two interfaces", "formula": "Sn17Ti17C120H24O80Si120", "method": "Quenched from the melt with the learned potential PET-MAD, and partly relaxed in r²SCAN with the channel's inner planes held. The barriers use this stack's line-up, HSE06 edges for the channel, and dielectric-dependent PBE0 edges for the vibrating glass. The channel is two mirrored halves, whose backs are capped with hydrogen and face each other across a gap.", "check_against_measurements": {"summary": "Barriers for holes were compared with 18 photoemission values from three groups, mostly of simple oxides on GaN. A change of insulator within one group's values was 0.63 eV off, against 1.03 eV for predicting no change, but among the metal oxides alone it was hardly better than predicting no change. Barriers for electrons failed the same check (1.6 eV off, no better than no change), and oxynitrides, the interface's own dipole and the other properties are unchecked.", "properties": {"barrier for holes": {"bar": "missed, with an error in a change of 0.63 eV, where 0.5 was allowed and predicting no change gives 1.03", "least_change_taken_as_resolved": "0.65 eV"}}, "failed": {"barrier for electrons": "an error in a change of 1.63 eV, against a bar of 0.50 and 1.60 for predicting no change"}}, "known_limit": "Against 12 measured cases on GaN and SiC, ten of this method's conduction edges were within about 0.8 eV, as often high as low. MgO's was about 3 eV too low, and that of an oxide of Al and Ti 1.5 eV too high. So a change in the barrier for electrons between insulators was no better than predicting none.", "caveats": ["By our own rule, a cell is partly crystallised if its cations' strongest Bragg peak is over half a perfect crystal's. Glassy ones have 0.15 to 0.4 of it, and some lie between.", "The hybrid's gaps of these glasses can miss those of real films by about 2 eV either way. Silica's is 9.9 eV against a measured 8.9 (Afanas'ev and Stesmans, 2000), and MgO's barriers on GaN are 2.3 eV for holes and 0.1 for electrons, against a measured 1.2 and 2.8 (Supardan and colleagues, 2019)."], "quench_ps": 13.8, "partly_crystallised": false, "strongest_bragg_peak_of_the_cations": 0.282, "barriers_ev": {"electrons": -1.172, "holes": 2.518}, "r2scan_gap_at_one_k_point_ev": 0.873, "largest_force_left_ev_angstrom": 0.089, "structure_from_learned_potential": {"lattice_angstrom": [[9.228, 5.328, 0.0], [-9.228, 5.328, 0.0], [0.0, 0.0, 45.019]], "sites_fractional": [["Si", 0.999, 0.5012, 0.6102], ["Si", 0.1628, 0.8343, 0.6106], ["Si", 0.9987, 0.0004, 0.6091], ["Si", 0.1654, 0.3342, 0.6098], ["Si", 0.3308, 0.6656, 0.6099], ["Si", 0.3297, 0.1681, 0.6109], ["Si", 0.5004, 0.5007, 0.6083], ["Si", 0.6627, 0.8291, 0.6084], ["Si", 0.4982, 0.0017, 0.6076], ["Si", 0.6644, 0.3316, 0.6089], ["Si", 0.8296, 0.6656, 0.6086], ["Si", 0.8306, 0.1666, 0.609], ["C", 0.1654, 0.6679, 0.5959], ["C", 0.3297, 0.0008, 0.5957], ["C", 0.164, 0.167, 0.5951], ["C", 0.3318, 0.5002, 0.5952], ["C", 0.4973, 0.8318, 0.5949], ["C", 0.4976, 0.3319, 0.5952], ["C", 0.6657, 0.6668, 0.5938], ["C", 0.8308, 0.9985, 0.5954], ["C", 0.6662, 0.1675, 0.5939], ["C", 0.8322, 0.4999, 0.5954], ["C", 0.997, 0.8331, 0.5951], ["C", 0.9984, 0.3342, 0.5957], ["Si", 0.1665, 0.667, 0.5536], ["Si", 0.3322, 0.0003, 0.5535], ["Si", 0.1663, 0.1667, 0.5533], ["Si", 0.3329, 0.5, 0.5533], ["Si", 0.4992, 0.8326, 0.553], ["Si", 0.4992, 0.3325, 0.5533], ["Si", 0.6667, 0.667, 0.5525], ["Si", 0.833, 0.9996, 0.5532], ["Si", 0.6667, 0.1671, 0.5527], ["Si", 0.8333, 0.4999, 0.5532], ["Si", 0.9996, 0.8335, 0.5532], ["Si", 0.9997, 0.3336, 0.5535], ["C", 0.1667, 0.5, 0.5389], ["C", 0.3333, 0.8333, 0.5389], ["C", 0.1667, 1.0, 0.5389], ["C", 0.3333, 0.3333, 0.5389], ["C", 0.5, 0.6667, 0.5389], ["C", 0.5, 0.1667, 0.5389], ["C", 0.6667, 0.5, 0.5389], ["C", 0.8333, 0.8333, 0.5389], ["C", 0.6667, 1.0, 0.5389], ["C", 0.8333, 0.3333, 0.5389], ["C", 0.0, 0.6667, 0.5389], ["C", 0.0, 0.1667, 0.5389], ["Si", 0.1667, 0.5, 0.4969], ["Si", 0.3333, 0.8333, 0.4969], ["Si", 0.1667, 1.0, 0.4969], ["Si", 0.3333, 0.3333, 0.4969], ["Si", 0.5, 0.6667, 0.4969], ["Si", 0.5, 0.1667, 0.4969], ["Si", 0.6667, 0.5, 0.4969], ["Si", 0.8333, 0.8333, 0.4969], ["Si", 0.6667, 1.0, 0.4969], ["Si", 0.8333, 0.3333, 0.4969], ["Si", 0.0, 0.6667, 0.4969], ["Si", 0.0, 0.1667, 0.4969], ["C", 0.1667, 0.6667, 0.4829], ["C", 0.3333, 0.0, 0.4829], ["C", 0.1667, 0.1667, 0.4829], ["C", 0.3333, 0.5, 0.4829], ["C", 0.5, 0.8333, 0.4829], ["C", 0.5, 0.3333, 0.4829], ["C", 0.6667, 0.6667, 0.4829], ["C", 0.8333, 0.0, 0.4829], ["C", 0.6667, 0.1667, 0.4829], ["C", 0.8333, 0.5, 0.4829], ["C", 0.0, 0.8333, 0.4829], ["C", 0.0, 0.3333, 0.4829], ["Si", 0.1667, 0.6667, 0.4409], ["Si", 0.3333, 0.0, 0.4409], ["Si", 0.1667, 0.1667, 0.4409], ["Si", 0.3333, 0.5, 0.4409], ["Si", 0.5, 0.8333, 0.4409], ["Si", 0.5, 0.3333, 0.4409], ["Si", 0.6667, 0.6667, 0.4409], ["Si", 0.8333, 0.0, 0.4409], ["Si", 0.6667, 0.1667, 0.4409], ["Si", 0.8333, 0.5, 0.4409], ["Si", 0.0, 0.8333, 0.4409], ["Si", 0.0, 0.3333, 0.4409], ["C", 1.0, 0.5, 0.4271], ["C", 0.1667, 0.8333, 0.4271], ["C", 0.0, 0.0, 0.4271], ["C", 0.1667, 0.3333, 0.4271], ["C", 0.3333, 0.6667, 0.4271], ["C", 0.3333, 0.1667, 0.4271], ["C", 0.5, 0.5, 0.4271], ["C", 0.6667, 0.8333, 0.4271], ["C", 0.5, 1.0, 0.4271], ["C", 0.6667, 0.3333, 0.4271], ["C", 0.8333, 0.6667, 0.4271], ["C", 0.8333, 0.1667, 0.4271], ["Si", 1.0, 0.5, 0.385], ["Si", 0.1667, 0.8333, 0.385], ["Si", 0.0, 0.0, 0.385], ["Si", 0.1667, 0.3333, 0.385], ["Si", 0.3333, 0.6667, 0.385], ["Si", 0.3333, 0.1667, 0.385], ["Si", 0.5, 0.5, 0.385], ["Si", 0.6667, 0.8333, 0.385], ["Si", 0.5, 1.0, 0.385], ["Si", 0.6667, 0.3333, 0.385], ["Si", 0.8333, 0.6667, 0.385], ["Si", 0.8333, 0.1667, 0.385], ["C", 0.1667, 0.6667, 0.371], ["C", 0.3333, 0.0, 0.371], ["C", 0.1667, 0.1667, 0.371], ["C", 0.3333, 0.5, 0.371], ["C", 0.5, 0.8333, 0.371], ["C", 0.5, 0.3333, 0.371], ["C", 0.6667, 0.6667, 0.371], ["C", 0.8333, 0.0, 0.371], ["C", 0.6667, 0.1667, 0.371], ["C", 0.8333, 0.5, 0.371], ["C", 0.0, 0.8333, 0.371], ["C", 0.0, 0.3333, 0.371], ["H", 0.1667, 0.6667, 0.3472], ["H", 0.3333, 0.0, 0.3472], ["H", 0.1667, 0.1667, 0.3472], ["H", 0.3333, 0.5, 0.3472], ["H", 0.5, 0.8333, 0.3472], ["H", 0.5, 0.3333, 0.3472], ["H", 0.6667, 0.6667, 0.3472], ["H", 0.8333, 0.0, 0.3472], ["H", 0.6667, 0.1667, 0.3472], ["H", 0.8333, 0.5, 0.3472], ["H", 0.0, 0.8333, 0.3472], ["H", 0.0, 0.3333, 0.3472], ["Si", 0.9996, 0.5062, 0.9991], ["Si", 0.1678, 0.8395, 0.0014], ["Si", 0.9987, 0.008, 0.0001], ["Si", 0.1657, 0.3371, 0.9997], ["Si", 0.3319, 0.6701, 0.9998], ["Si", 0.3335, 0.1731, 0.0018], ["Si", 0.4998, 0.5044, 0.9998], ["Si", 0.6642, 0.8399, 0.0005], ["Si", 0.4962, 0.002, 0.0005], ["Si", 0.6646, 0.3393, 0.9991], ["Si", 0.8338, 0.6716, 0.999], ["Si", 0.8321, 0.173, 0.0001], ["C", 0.166, 0.6711, 0.0141], ["C", 0.3325, 0.005, 0.0149], ["C", 0.1655, 0.1703, 0.0145], ["C", 0.3326, 0.5038, 0.0137], ["C", 0.4979, 0.8364, 0.0146], ["C", 0.4997, 0.3383, 0.0147], ["C", 0.6679, 0.6729, 0.0131], ["C", 0.832, 0.0047, 0.0142], ["C", 0.6638, 0.1707, 0.0134], ["C", 0.8327, 0.5047, 0.0135], ["C", 0.9994, 0.839, 0.0134], ["C", 0.9996, 0.3395, 0.0136], ["Si", 0.1664, 0.667, 0.0558], ["Si", 0.3333, 0.0007, 0.0564], ["Si", 0.1663, 0.1673, 0.0561], ["Si", 0.3331, 0.5006, 0.0556], ["Si", 0.4997, 0.8337, 0.0561], ["Si", 0.5002, 0.3343, 0.056], ["Si", 0.667, 0.6677, 0.0554], ["Si", 0.8331, 0.0007, 0.056], ["Si", 0.6662, 0.1675, 0.0555], ["Si", 0.8332, 0.5006, 0.0554], ["Si", 0.9996, 0.8342, 0.0557], ["Si", 1.0, 0.3348, 0.0555], ["C", 0.1667, 0.5, 0.0698], ["C", 0.3333, 0.8333, 0.0698], ["C", 0.1667, 1.0, 0.0698], ["C", 0.3333, 0.3333, 0.0698], ["C", 0.5, 0.6667, 0.0698], ["C", 0.5, 0.1667, 0.0698], ["C", 0.6667, 0.5, 0.0698], ["C", 0.8333, 0.8333, 0.0698], ["C", 0.6667, 1.0, 0.0698], ["C", 0.8333, 0.3333, 0.0698], ["C", 0.0, 0.6667, 0.0698], ["C", 0.0, 0.1667, 0.0698], ["Si", 0.1667, 0.5, 0.1119], ["Si", 0.3333, 0.8333, 0.1119], ["Si", 0.1667, 1.0, 0.1119], ["Si", 0.3333, 0.3333, 0.1119], ["Si", 0.5, 0.6667, 0.1119], ["Si", 0.5, 0.1667, 0.1119], ["Si", 0.6667, 0.5, 0.1119], ["Si", 0.8333, 0.8333, 0.1119], ["Si", 0.6667, 1.0, 0.1119], ["Si", 0.8333, 0.3333, 0.1119], ["Si", 0.0, 0.6667, 0.1119], ["Si", 0.0, 0.1667, 0.1119], ["C", 0.1667, 0.6667, 0.1259], ["C", 0.3333, 0.0, 0.1259], ["C", 0.1667, 0.1667, 0.1259], ["C", 0.3333, 0.5, 0.1259], ["C", 0.5, 0.8333, 0.1259], ["C", 0.5, 0.3333, 0.1259], ["C", 0.6667, 0.6667, 0.1259], ["C", 0.8333, 0.0, 0.1259], ["C", 0.6667, 0.1667, 0.1259], ["C", 0.8333, 0.5, 0.1259], ["C", 0.0, 0.8333, 0.1259], ["C", 0.0, 0.3333, 0.1259], ["Si", 0.1667, 0.6667, 0.1678], ["Si", 0.3333, 0.0, 0.1678], ["Si", 0.1667, 0.1667, 0.1678], ["Si", 0.3333, 0.5, 0.1678], ["Si", 0.5, 0.8333, 0.1678], ["Si", 0.5, 0.3333, 0.1678], ["Si", 0.6667, 0.6667, 0.1678], ["Si", 0.8333, 0.0, 0.1678], ["Si", 0.6667, 0.1667, 0.1678], ["Si", 0.8333, 0.5, 0.1678], ["Si", 0.0, 0.8333, 0.1678], ["Si", 0.0, 0.3333, 0.1678], ["C", 1.0, 0.5, 0.1817], ["C", 0.1667, 0.8333, 0.1817], ["C", 0.0, 0.0, 0.1817], ["C", 0.1667, 0.3333, 0.1817], ["C", 0.3333, 0.6667, 0.1817], ["C", 0.3333, 0.1667, 0.1817], ["C", 0.5, 0.5, 0.1817], ["C", 0.6667, 0.8333, 0.1817], ["C", 0.5, 1.0, 0.1817], ["C", 0.6667, 0.3333, 0.1817], ["C", 0.8333, 0.6667, 0.1817], ["C", 0.8333, 0.1667, 0.1817], ["Si", 1.0, 0.5, 0.2237], ["Si", 0.1667, 0.8333, 0.2237], ["Si", 0.0, 0.0, 0.2237], ["Si", 0.1667, 0.3333, 0.2237], ["Si", 0.3333, 0.6667, 0.2237], ["Si", 0.3333, 0.1667, 0.2237], ["Si", 0.5, 0.5, 0.2237], ["Si", 0.6667, 0.8333, 0.2237], ["Si", 0.5, 1.0, 0.2237], ["Si", 0.6667, 0.3333, 0.2237], ["Si", 0.8333, 0.6667, 0.2237], ["Si", 0.8333, 0.1667, 0.2237], ["C", 0.1667, 0.6667, 0.2377], ["C", 0.3333, 0.0, 0.2377], ["C", 0.1667, 0.1667, 0.2377], ["C", 0.3333, 0.5, 0.2377], ["C", 0.5, 0.8333, 0.2377], ["C", 0.5, 0.3333, 0.2377], ["C", 0.6667, 0.6667, 0.2377], ["C", 0.8333, 0.0, 0.2377], ["C", 0.6667, 0.1667, 0.2377], ["C", 0.8333, 0.5, 0.2377], ["C", 0.0, 0.8333, 0.2377], ["C", 0.0, 0.3333, 0.2377], ["H", 0.1667, 0.6667, 0.2615], ["H", 0.3333, 0.0, 0.2615], ["H", 0.1667, 0.1667, 0.2615], ["H", 0.3333, 0.5, 0.2615], ["H", 0.5, 0.8333, 0.2615], ["H", 0.5, 0.3333, 0.2615], ["H", 0.6667, 0.6667, 0.2615], ["H", 0.8333, 0.0, 0.2615], ["H", 0.6667, 0.1667, 0.2615], ["H", 0.8333, 0.5, 0.2615], ["H", 0.0, 0.8333, 0.2615], ["H", 0.0, 0.3333, 0.2615], ["O", 0.8231, 0.1569, 0.6452], ["O", 0.1944, 0.507, 0.803], ["O", 0.6333, 0.5944, 0.7503], ["O", 0.0753, 0.1459, 0.754], ["O", 0.9532, 0.332, 0.8524], ["O", 0.394, 0.5147, 0.8503], ["Ti", 0.0098, 0.5267, 0.6867], ["Sn", 0.1547, 0.1903, 0.9343], ["O", 0.009, 0.1925, 0.6987], ["Ti", 0.3552, 0.6723, 0.6863], ["O", 0.8024, 0.7819, 0.6919], ["O", 0.8455, 0.6804, 0.9623], ["Sn", 0.8216, 0.0253, 0.9376], ["O", 0.4576, 0.8628, 0.6914], ["O", 0.3317, 0.6741, 0.9638], ["O", 0.3737, 0.0953, 0.8071], ["O", 0.4157, 0.241, 0.861], ["Sn", 0.4737, 0.8229, 0.9367], ["O", 0.2923, 0.2806, 0.708], ["Ti", 0.6759, 0.8222, 0.884], ["O", 0.3201, 0.1754, 0.6468], ["O", 0.0074, 0.6814, 0.6976], ["O", 0.7561, 0.008, 0.8601], ["Sn", 0.008, 0.6837, 0.9405], ["O", 0.8119, 0.8711, 0.9113], ["Ti", 0.8077, 0.3592, 0.8409], ["O", 0.4689, 0.984, 0.9644], ["O", 0.439, 0.8927, 0.7989], ["O", 0.6552, 0.822, 0.6457], ["O", 0.6439, 0.0097, 0.9151], ["Sn", 0.6141, 0.9811, 0.8242], ["O", 0.9934, 0.0248, 0.9632], ["O", 0.1298, 0.0103, 0.701], ["O", 0.609, 0.4623, 0.6966], ["O", 0.9836, 0.1654, 0.9091], ["O", 0.9692, 0.3369, 0.7508], ["O", 0.5861, 0.4763, 0.8969], ["O", 0.3364, 0.4968, 0.7584], ["O", 0.3721, 0.9976, 0.7457], ["O", 0.6174, 0.4028, 0.8189], ["Ti", 0.4094, 0.396, 0.8774], ["Sn", 0.53, 0.377, 0.9358], ["O", 0.5077, 0.5071, 0.9643], ["O", 0.6609, 0.3475, 0.9632], ["O", 0.4875, 0.8018, 0.7474], ["Ti", 0.3225, 0.0177, 0.9371], ["O", 0.8236, 0.671, 0.6452], ["Sn", 0.0243, 0.6486, 0.8113], ["O", 0.6419, 0.3089, 0.7652], ["O", 0.9013, 0.7512, 0.802], ["O", 0.8404, 0.9221, 0.7501], ["O", 0.6572, 0.858, 0.9638], ["O", 0.0032, 0.5063, 0.6465], ["Sn", 0.1636, 0.5207, 0.7582], ["Ti", 0.2148, 0.1113, 0.7378], ["O", 0.5224, 0.5197, 0.6435], ["Ti", 0.5635, 0.0978, 0.8903], ["Sn", 0.1666, 0.1859, 0.6719], ["O", 0.7138, 0.1923, 0.8137], ["Sn", 0.6562, 0.9944, 0.6658], ["O", 0.3902, 0.2658, 0.7549], ["O", 0.1772, 0.0227, 0.9199], ["O", 0.3296, 0.3085, 0.8086], ["O", 0.1879, 0.2402, 0.8659], ["O", 0.7308, 0.0183, 0.7065], ["O", 0.5056, 0.0072, 0.6432], ["Sn", 0.4565, 0.4536, 0.7286], ["O", 0.6954, 0.2596, 0.874], ["Ti", 0.2542, 0.1452, 0.839], ["O", 0.335, 0.3427, 0.9169], ["O", 0.4776, 0.9671, 0.8596], ["O", 0.6664, 0.329, 0.645], ["O", 0.1624, 0.3297, 0.9642], ["O", 0.1476, 0.8335, 0.6464], ["O", 0.0064, 0.0034, 0.6465], ["O", 0.483, 0.1733, 0.918], ["O", 0.3337, 0.1737, 0.965], ["Sn", 0.7139, 0.6142, 0.8242], ["O", 0.0047, 0.5225, 0.9628], ["O", 0.9052, 0.4443, 0.7992], ["O", 0.0633, 0.7128, 0.8996], ["O", 0.8667, 0.5612, 0.8445], ["O", 0.0348, 0.0768, 0.8251], ["Ti", 0.4831, 0.2749, 0.7911], ["O", 0.8382, 0.3841, 0.6997], ["Ti", 0.9107, 0.1359, 0.7311], ["Ti", 0.3028, 0.9186, 0.7807], ["O", 0.153, 0.7076, 0.7742], ["O", 0.18, 0.7227, 0.8414], ["O", 0.7338, 0.912, 0.8014], ["O", 0.1849, 0.5685, 0.7105], ["O", 0.5017, 0.7207, 0.9032], ["Ti", 0.6525, 0.6364, 0.6733], ["O", 0.5642, 0.15, 0.7007], ["O", 0.7089, 0.7192, 0.8584], ["O", 0.8298, 0.1741, 0.9644], ["O", 0.1719, 0.8482, 0.9643], ["O", 0.4809, 0.612, 0.6967], ["Ti", 0.353, 0.4932, 0.81], ["O", 0.5519, 0.6349, 0.8027], ["O", 0.3266, 0.6602, 0.6466], ["O", 0.3483, 0.8905, 0.9115], ["O", 0.7257, 0.1068, 0.7565], ["Sn", 0.5487, 0.9951, 0.7289], ["Ti", 0.6581, 0.3247, 0.685], ["Sn", 0.9611, 0.9665, 0.7871], ["O", 0.1459, 0.9693, 0.7727], ["Sn", 0.9955, 0.8329, 0.6736], ["O", 0.1662, 0.3358, 0.6459], ["Ti", 0.7868, 0.284, 0.7741], ["Sn", 0.6364, 0.7701, 0.7646], ["O", 0.1859, 0.9653, 0.8582], ["Ti", 0.2178, 0.8323, 0.8735], ["Sn", 0.9751, 0.1623, 0.8614]]}, "structure_after_r2scan": {"lattice_angstrom": [[9.228, 5.328, 0.0], [-9.228, 5.328, 0.0], [0.0, 0.0, 45.019]], "sites_fractional": [["Si", 0.0011, 0.4996, 0.6094], ["Si", 0.1653, 0.8329, 0.6098], ["Si", 0.0006, 0.9983, 0.6089], ["Si", 0.1674, 0.3321, 0.6097], ["Si", 0.333, 0.6639, 0.6094], ["Si", 0.3326, 0.1661, 0.61], ["Si", 0.5031, 0.4993, 0.6077], ["Si", 0.6648, 0.828, 0.6087], ["Si", 0.4991, 0.9987, 0.6077], ["Si", 0.6668, 0.3298, 0.6082], ["Si", 0.8317, 0.664, 0.6077], ["Si", 0.8322, 0.1646, 0.6091], ["C", 0.1675, 0.6664, 0.5957], ["C", 0.3319, 0.9992, 0.5954], ["C", 0.1657, 0.1653, 0.5951], ["C", 0.3337, 0.4984, 0.5953], ["C", 0.4991, 0.8301, 0.595], ["C", 0.5, 0.3307, 0.595], ["C", 0.6676, 0.666, 0.5938], ["C", 0.8329, 0.9973, 0.5956], ["C", 0.6672, 0.1651, 0.594], ["C", 0.834, 0.4983, 0.5951], ["C", 0.9989, 0.8318, 0.5949], ["C", 0.0002, 0.3324, 0.5958], ["Si", 0.167, 0.6668, 0.5533], ["Si", 0.3328, 1.0, 0.5533], ["Si", 0.1664, 0.1664, 0.5532], ["Si", 0.3332, 0.4997, 0.5531], ["Si", 0.4996, 0.8322, 0.553], ["Si", 0.4997, 0.3323, 0.553], ["Si", 0.667, 0.6671, 0.5524], ["Si", 0.8333, 0.9993, 0.5532], ["Si", 0.6669, 0.1666, 0.5527], ["Si", 0.8336, 0.4995, 0.553], ["Si", 0.9999, 0.8333, 0.5529], ["Si", 0.9999, 0.3331, 0.5534], ["C", 0.1667, 0.5, 0.5389], ["C", 0.3333, 0.8333, 0.5389], ["C", 0.1667, 1.0, 0.5389], ["C", 0.3333, 0.3333, 0.5389], ["C", 0.5, 0.6667, 0.5389], ["C", 0.5, 0.1667, 0.5389], ["C", 0.6667, 0.5, 0.5389], ["C", 0.8333, 0.8333, 0.5389], ["C", 0.6667, 1.0, 0.5389], ["C", 0.8333, 0.3333, 0.5389], ["C", 0.0, 0.6667, 0.5389], ["C", 0.0, 0.1667, 0.5389], ["Si", 0.1667, 0.5, 0.4969], ["Si", 0.3333, 0.8333, 0.4969], ["Si", 0.1667, 1.0, 0.4969], ["Si", 0.3333, 0.3333, 0.4969], ["Si", 0.5, 0.6667, 0.4969], ["Si", 0.5, 0.1667, 0.4969], ["Si", 0.6667, 0.5, 0.4969], ["Si", 0.8333, 0.8333, 0.4969], ["Si", 0.6667, 1.0, 0.4969], ["Si", 0.8333, 0.3333, 0.4969], ["Si", 0.0, 0.6667, 0.4969], ["Si", 0.0, 0.1667, 0.4969], ["C", 0.1667, 0.6667, 0.4829], ["C", 0.3333, 0.0, 0.4829], ["C", 0.1667, 0.1667, 0.4829], ["C", 0.3333, 0.5, 0.4829], ["C", 0.5, 0.8333, 0.4829], ["C", 0.5, 0.3333, 0.4829], ["C", 0.6667, 0.6667, 0.4829], ["C", 0.8333, 0.0, 0.4829], ["C", 0.6667, 0.1667, 0.4829], ["C", 0.8333, 0.5, 0.4829], ["C", 0.0, 0.8333, 0.4829], ["C", 0.0, 0.3333, 0.4829], ["Si", 0.1667, 0.6667, 0.4409], ["Si", 0.3333, 0.0, 0.4409], ["Si", 0.1667, 0.1667, 0.4409], ["Si", 0.3333, 0.5, 0.4409], ["Si", 0.5, 0.8333, 0.4409], ["Si", 0.5, 0.3333, 0.4409], ["Si", 0.6667, 0.6667, 0.4409], ["Si", 0.8333, 0.0, 0.4409], ["Si", 0.6667, 0.1667, 0.4409], ["Si", 0.8333, 0.5, 0.4409], ["Si", 0.0, 0.8333, 0.4409], ["Si", 0.0, 0.3333, 0.4409], ["C", 1.0, 0.5, 0.4271], ["C", 0.1667, 0.8333, 0.4271], ["C", 0.0, 0.0, 0.4271], ["C", 0.1667, 0.3333, 0.4271], ["C", 0.3333, 0.6667, 0.4271], ["C", 0.3333, 0.1667, 0.4271], ["C", 0.5, 0.5, 0.4271], ["C", 0.6667, 0.8333, 0.4271], ["C", 0.5, 1.0, 0.4271], ["C", 0.6667, 0.3333, 0.4271], ["C", 0.8333, 0.6667, 0.4271], ["C", 0.8333, 0.1667, 0.4271], ["Si", 1.0, 0.5, 0.385], ["Si", 0.1667, 0.8333, 0.385], ["Si", 0.0, 0.0, 0.385], ["Si", 0.1667, 0.3333, 0.385], ["Si", 0.3333, 0.6667, 0.385], ["Si", 0.3333, 0.1667, 0.385], ["Si", 0.5, 0.5, 0.385], ["Si", 0.6667, 0.8333, 0.385], ["Si", 0.5, 1.0, 0.385], ["Si", 0.6667, 0.3333, 0.385], ["Si", 0.8333, 0.6667, 0.385], ["Si", 0.8333, 0.1667, 0.385], ["C", 0.1667, 0.6667, 0.371], ["C", 0.3333, 0.0, 0.371], ["C", 0.1667, 0.1667, 0.371], ["C", 0.3333, 0.5, 0.371], ["C", 0.5, 0.8333, 0.371], ["C", 0.5, 0.3333, 0.371], ["C", 0.6667, 0.6667, 0.371], ["C", 0.8333, 0.0, 0.371], ["C", 0.6667, 0.1667, 0.371], ["C", 0.8333, 0.5, 0.371], ["C", 0.0, 0.8333, 0.371], ["C", 0.0, 0.3333, 0.371], ["H", 0.1667, 0.6667, 0.3472], ["H", 0.3333, 0.0, 0.3472], ["H", 0.1667, 0.1667, 0.3472], ["H", 0.3333, 0.5, 0.3472], ["H", 0.5, 0.8333, 0.3472], ["H", 0.5, 0.3333, 0.3472], ["H", 0.6667, 0.6667, 0.3472], ["H", 0.8333, 0.0, 0.3472], ["H", 0.6667, 0.1667, 0.3472], ["H", 0.8333, 0.5, 0.3472], ["H", 0.0, 0.8333, 0.3472], ["H", 0.0, 0.3333, 0.3472], ["Si", 0.9997, 0.5019, 0.9993], ["Si", 0.1681, 0.8354, 0.0013], ["Si", 0.9995, 0.0032, 0.0005], ["Si", 0.1662, 0.3335, 0.9993], ["Si", 0.3327, 0.6664, 0.9995], ["Si", 0.3343, 0.169, 0.0015], ["Si", 0.5, 0.5005, 0.9995], ["Si", 0.6648, 0.8355, 0.0006], ["Si", 0.4972, 0.9979, 0.0001], ["Si", 0.6661, 0.3353, 0.9994], ["Si", 0.833, 0.6675, 0.9994], ["Si", 0.8332, 0.1689, 0.9995], ["C", 0.1668, 0.6678, 0.0137], ["C", 0.3335, 0.0016, 0.0143], ["C", 0.1666, 0.1672, 0.0142], ["C", 0.3329, 0.5004, 0.0133], ["C", 0.4985, 0.8331, 0.0142], ["C", 0.5003, 0.3347, 0.0143], ["C", 0.6671, 0.669, 0.0131], ["C", 0.8327, 0.0011, 0.0139], ["C", 0.665, 0.1669, 0.0129], ["C", 0.833, 0.5012, 0.0136], ["C", 0.9999, 0.8353, 0.0134], ["C", 0.0, 0.3355, 0.0132], ["Si", 0.1666, 0.6664, 0.0558], ["Si", 0.3334, 0.0002, 0.0563], ["Si", 0.1666, 0.1668, 0.056], ["Si", 0.3331, 0.5, 0.0555], ["Si", 0.4996, 0.8331, 0.056], ["Si", 0.5001, 0.3336, 0.056], ["Si", 0.6668, 0.667, 0.0556], ["Si", 0.8331, 0.0001, 0.0559], ["Si", 0.6663, 0.1667, 0.0554], ["Si", 0.8332, 0.5, 0.0556], ["Si", 0.9997, 0.8335, 0.0558], ["Si", 0.0, 0.3341, 0.0555], ["C", 0.1667, 0.5, 0.0698], ["C", 0.3333, 0.8333, 0.0698], ["C", 0.1667, 1.0, 0.0698], ["C", 0.3333, 0.3333, 0.0698], ["C", 0.5, 0.6667, 0.0698], ["C", 0.5, 0.1667, 0.0698], ["C", 0.6667, 0.5, 0.0698], ["C", 0.8333, 0.8333, 0.0698], ["C", 0.6667, 1.0, 0.0698], ["C", 0.8333, 0.3333, 0.0698], ["C", 0.0, 0.6667, 0.0698], ["C", 0.0, 0.1667, 0.0698], ["Si", 0.1667, 0.5, 0.1119], ["Si", 0.3333, 0.8333, 0.1119], ["Si", 0.1667, 1.0, 0.1119], ["Si", 0.3333, 0.3333, 0.1119], ["Si", 0.5, 0.6667, 0.1119], ["Si", 0.5, 0.1667, 0.1119], ["Si", 0.6667, 0.5, 0.1119], ["Si", 0.8333, 0.8333, 0.1119], ["Si", 0.6667, 1.0, 0.1119], ["Si", 0.8333, 0.3333, 0.1119], ["Si", 0.0, 0.6667, 0.1119], ["Si", 0.0, 0.1667, 0.1119], ["C", 0.1667, 0.6667, 0.1259], ["C", 0.3333, 0.0, 0.1259], ["C", 0.1667, 0.1667, 0.1259], ["C", 0.3333, 0.5, 0.1259], ["C", 0.5, 0.8333, 0.1259], ["C", 0.5, 0.3333, 0.1259], ["C", 0.6667, 0.6667, 0.1259], ["C", 0.8333, 0.0, 0.1259], ["C", 0.6667, 0.1667, 0.1259], ["C", 0.8333, 0.5, 0.1259], ["C", 0.0, 0.8333, 0.1259], ["C", 0.0, 0.3333, 0.1259], ["Si", 0.1667, 0.6667, 0.1678], ["Si", 0.3333, 0.0, 0.1678], ["Si", 0.1667, 0.1667, 0.1678], ["Si", 0.3333, 0.5, 0.1678], ["Si", 0.5, 0.8333, 0.1678], ["Si", 0.5, 0.3333, 0.1678], ["Si", 0.6667, 0.6667, 0.1678], ["Si", 0.8333, 0.0, 0.1678], ["Si", 0.6667, 0.1667, 0.1678], ["Si", 0.8333, 0.5, 0.1678], ["Si", 0.0, 0.8333, 0.1678], ["Si", 0.0, 0.3333, 0.1678], ["C", 1.0, 0.5, 0.1817], ["C", 0.1667, 0.8333, 0.1817], ["C", 0.0, 0.0, 0.1817], ["C", 0.1667, 0.3333, 0.1817], ["C", 0.3333, 0.6667, 0.1817], ["C", 0.3333, 0.1667, 0.1817], ["C", 0.5, 0.5, 0.1817], ["C", 0.6667, 0.8333, 0.1817], ["C", 0.5, 1.0, 0.1817], ["C", 0.6667, 0.3333, 0.1817], ["C", 0.8333, 0.6667, 0.1817], ["C", 0.8333, 0.1667, 0.1817], ["Si", 1.0, 0.5, 0.2237], ["Si", 0.1667, 0.8333, 0.2237], ["Si", 0.0, 0.0, 0.2237], ["Si", 0.1667, 0.3333, 0.2237], ["Si", 0.3333, 0.6667, 0.2237], ["Si", 0.3333, 0.1667, 0.2237], ["Si", 0.5, 0.5, 0.2237], ["Si", 0.6667, 0.8333, 0.2237], ["Si", 0.5, 1.0, 0.2237], ["Si", 0.6667, 0.3333, 0.2237], ["Si", 0.8333, 0.6667, 0.2237], ["Si", 0.8333, 0.1667, 0.2237], ["C", 0.1667, 0.6667, 0.2377], ["C", 0.3333, 0.0, 0.2377], ["C", 0.1667, 0.1667, 0.2377], ["C", 0.3333, 0.5, 0.2377], ["C", 0.5, 0.8333, 0.2377], ["C", 0.5, 0.3333, 0.2377], ["C", 0.6667, 0.6667, 0.2377], ["C", 0.8333, 0.0, 0.2377], ["C", 0.6667, 0.1667, 0.2377], ["C", 0.8333, 0.5, 0.2377], ["C", 0.0, 0.8333, 0.2377], ["C", 0.0, 0.3333, 0.2377], ["H", 0.1667, 0.6667, 0.2615], ["H", 0.3333, 0.0, 0.2615], ["H", 0.1667, 0.1667, 0.2615], ["H", 0.3333, 0.5, 0.2615], ["H", 0.5, 0.8333, 0.2615], ["H", 0.5, 0.3333, 0.2615], ["H", 0.6667, 0.6667, 0.2615], ["H", 0.8333, 0.0, 0.2615], ["H", 0.6667, 0.1667, 0.2615], ["H", 0.8333, 0.5, 0.2615], ["H", 0.0, 0.8333, 0.2615], ["H", 0.0, 0.3333, 0.2615], ["O", 0.8248, 0.1554, 0.6454], ["O", 0.2115, 0.492, 0.8022], ["O", 0.647, 0.5696, 0.7493], ["O", 0.0858, 0.1276, 0.7538], ["O", 0.9743, 0.3104, 0.8515], ["O", 0.4067, 0.4956, 0.8502], ["Ti", 0.0222, 0.52, 0.6858], ["Sn", 0.1617, 0.1794, 0.9359], ["O", 0.0217, 0.1864, 0.6986], ["Ti", 0.365, 0.6589, 0.6855], ["O", 0.8105, 0.7672, 0.6921], ["O", 0.8412, 0.6736, 0.9626], ["Sn", 0.8279, 0.016, 0.9379], ["O", 0.4679, 0.8475, 0.6924], ["O", 0.3344, 0.6689, 0.9631], ["O", 0.3913, 0.0815, 0.8061], ["O", 0.4322, 0.2249, 0.8598], ["Sn", 0.4806, 0.8136, 0.9367], ["O", 0.3004, 0.2654, 0.7074], ["Ti", 0.6888, 0.8021, 0.8847], ["O", 0.3269, 0.1717, 0.6461], ["O", 0.0217, 0.6759, 0.6965], ["O", 0.7764, 0.9858, 0.8602], ["Sn", 0.0025, 0.674, 0.9418], ["O", 0.8209, 0.8575, 0.9126], ["Ti", 0.8296, 0.3396, 0.8409], ["O", 0.4707, 0.9763, 0.9636], ["O", 0.4589, 0.8785, 0.799], ["O", 0.6588, 0.8201, 0.6461], ["O", 0.652, 0.0006, 0.9148], ["Sn", 0.635, 0.9649, 0.8243], ["O", 0.9971, 0.0162, 0.9631], ["O", 0.1367, 0.9993, 0.7007], ["O", 0.6151, 0.4437, 0.6953], ["O", 0.9935, 0.1496, 0.9087], ["O", 0.9862, 0.3226, 0.7505], ["O", 0.5912, 0.4593, 0.8974], ["O", 0.3516, 0.4796, 0.7578], ["O", 0.397, 0.9802, 0.7458], ["O", 0.6374, 0.3839, 0.8174], ["Ti", 0.4169, 0.3741, 0.8773], ["Sn", 0.5305, 0.3657, 0.9369], ["O", 0.5078, 0.5, 0.9637], ["O", 0.664, 0.3399, 0.9631], ["O", 0.5093, 0.7825, 0.7481], ["Ti", 0.3273, 0.0057, 0.9364], ["O", 0.8276, 0.6668, 0.6445], ["Sn", 0.0473, 0.63, 0.8121], ["O", 0.6573, 0.2845, 0.7642], ["O", 0.9217, 0.7322, 0.8029], ["O", 0.8566, 0.8939, 0.7505], ["O", 0.6604, 0.8506, 0.9635], ["O", 0.0066, 0.5037, 0.646], ["Sn", 0.1806, 0.5046, 0.7573], ["Ti", 0.2235, 0.0957, 0.7365], ["O", 0.5277, 0.5157, 0.6432], ["Ti", 0.5764, 0.0906, 0.8898], ["Sn", 0.1743, 0.1792, 0.6706], ["O", 0.7389, 0.1753, 0.8134], ["Sn", 0.6586, 0.9948, 0.6662], ["O", 0.4056, 0.2471, 0.7532], ["O", 0.1844, 0.0142, 0.9188], ["O", 0.3458, 0.2925, 0.8075], ["O", 0.2031, 0.2199, 0.8651], ["O", 0.7479, 0.9964, 0.7058], ["O", 0.5038, 0.9989, 0.6434], ["Sn", 0.4687, 0.4363, 0.7274], ["O", 0.7157, 0.2502, 0.8738], ["Ti", 0.2711, 0.1265, 0.8376], ["O", 0.3385, 0.3286, 0.9165], ["O", 0.5081, 0.9637, 0.8588], ["O", 0.6736, 0.3269, 0.6446], ["O", 0.1642, 0.3231, 0.9636], ["O", 0.1529, 0.8314, 0.6457], ["O", 0.0112, 0.9983, 0.6466], ["O", 0.488, 0.161, 0.9173], ["O", 0.3358, 0.1674, 0.9642], ["Sn", 0.7345, 0.5927, 0.8257], ["O", 0.0034, 0.5139, 0.9627], ["O", 0.9226, 0.4292, 0.7988], ["O", 0.0534, 0.6985, 0.9005], ["O", 0.8867, 0.5412, 0.8449], ["O", 0.0532, 0.0611, 0.8242], ["Ti", 0.5009, 0.2603, 0.7894], ["O", 0.851, 0.3787, 0.6991], ["Ti", 0.9229, 0.1157, 0.7303], ["Ti", 0.3226, 0.9045, 0.7805], ["O", 0.1726, 0.6929, 0.7748], ["O", 0.1939, 0.6997, 0.8442], ["O", 0.7484, 0.8904, 0.8016], ["O", 0.1963, 0.5563, 0.7106], ["O", 0.511, 0.7142, 0.9027], ["Ti", 0.6596, 0.6261, 0.6726], ["O", 0.595, 0.1276, 0.6981], ["O", 0.7259, 0.6984, 0.8594], ["O", 0.8332, 0.1662, 0.9635], ["O", 0.171, 0.8411, 0.9638], ["O", 0.4882, 0.5958, 0.6968], ["Ti", 0.3696, 0.476, 0.81], ["O", 0.5716, 0.6084, 0.8029], ["O", 0.3287, 0.6538, 0.6465], ["O", 0.3507, 0.8756, 0.9102], ["O", 0.7477, 0.0896, 0.7565], ["Sn", 0.5705, 0.9741, 0.7295], ["Ti", 0.6707, 0.3112, 0.6841], ["Sn", 0.9786, 0.9446, 0.787], ["O", 0.1641, 0.9535, 0.7714], ["Sn", 0.0009, 0.8234, 0.6726], ["O", 0.1709, 0.3317, 0.646], ["Ti", 0.807, 0.268, 0.774], ["Sn", 0.6542, 0.7449, 0.7651], ["O", 0.1975, 0.9454, 0.8564], ["Ti", 0.2104, 0.8083, 0.8758], ["Sn", 0.9911, 0.139, 0.8619]]}, "definitions": "The barrier for holes is the channel's valence edge less the insulator's, and that for electrons is the insulator's conduction edge less the channel's. By our own rule, the glass's valence edge passes over one filled level for every 20 anions, which in oxides usually puts it 0.2 to 0.7 eV under the highest, and with nitrogen can put it further. Its conduction edge passes over up to as many empty levels that are spread over fewer than ten atoms.", "run_times": ["r²SCAN and HSE06 on the channel's crystal (8 atoms): 8 s on 16 vCPUs (Intel Xeon).", "melt, quench and vibrations of the glass with PET-MAD, 6 runs (108 atoms): 1,410 to 3,450 s each on 4 vCPUs (AMD EPYC).", "r²SCAN relaxation of the glass in the DFT code, 6 runs (108 atoms): 297 to 1,171 s each on 16 vCPUs (Intel Xeon).", "levels of the glass in the DFT code, once with HSE06 and twice with dielectric-dependent PBE0, 6 runs (108 atoms): 498 to 1,029 s each on 16 vCPUs (Intel Xeon).", "melt and quench of the insulator on the channel with PET-MAD, 10 runs (282 atoms): 1,013 to 1,596 s each on 16 vCPUs (AMD EPYC, Intel Xeon).", "r²SCAN relaxation of the stack in the DFT code, 10 runs (378 atoms): 293 to 810 s each on 16 vCPUs (Intel Xeon)."]}